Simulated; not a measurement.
{"formula": "PrLuO3", "space_group": "Pnma", "property": "effective masses", "method": {"name": "r²SCAN without spin–orbit coupling or phonons, as the bare bands' conductivity masses, averaged over each edge's carriers at 300 K", "program": "Our DFT code and BoltzTraP2 26.3.1", "known_error": "We have no test with 4f electrons in the core, and in our tests against HSE06 with spin–orbit coupling, r²SCAN's mean masses were 8% off for the electrons of 12 semiconductors and 13% off for the holes of nine, which were mostly too light."}, "notes": ["A carrier's mass is the harmonic mean over directions.", "The distance to the next band is the least at one k-point, among the states within 0.1 eV of the edge.", "Real 4f levels, which are left out, can lie within the gap, and then take the place of a band edge.", "r²SCAN puts lutetium's filled 4f level too high, so it may form the valence top here or mix into it, where a real crystal's doesn't.", "Coordinates of k are in the reciprocal axes of the conventional cell.", "The remaining notes are on the crystal's structure and ground state.", "Pr is calculated as trivalent, with its 4f electrons held in the core, so their moment and levels are left out. Its PAW file is pslibrary's, regenerated with an added f projector that was set by agreement with VASP.", "Pr's filled 4f level can really lie above the anions' bands, and narrow the gap greatly.", "The gap in r²SCAN is usually too narrow, unless a real 4f level lies inside it."], "caution": "Some of these results are doubtful; see the notes after them.", "structure": {"cell": {"a": 6.007, "b": 8.342, "c": 5.759}, "sites": [["Pr", "4c", 0.0555, 0.25, 0.482], ["Lu", "4a", 0, 0, 0], ["O", "4c", 0.4463, 0.25, 0.6249], ["O", "8d", 0.1967, 0.5664, 0.6943]], "relaxed_in": "r²SCAN", "starting_structure": "a calculated one from the Materials Project"}, "values": {"electron_mass_mₑ": 1.8, "electron_masses_by_direction_mₑ": {"along c": 1.2, "along a": 1.9, "along b": 3.1}, "electron_density_of_states_mass_mₑ": 3.6, "effective_density_of_conduction_states_at_300_K_per_cm3": 1.7e+20, "conduction_bottom_at": "zone-boundary point k = (0, 0.5, 0.5)", "distance_to_the_next_conduction_band_eV": 0.0, "hole_mass_mₑ": 2.1, "hole_masses_by_direction_mₑ": {"along a": 1.5, "along b": 2.2, "along c": 2.7}, "hole_density_of_states_mass_mₑ": 3.4, "effective_density_of_valence_states_at_300_K_per_cm3": 1.6e+20, "valence_top_at": "Γ", "distance_to_the_next_valence_band_eV": 0.0}, "ground_state": {"method": "r²SCAN", "program": "our DFT code", "energy_above_hull_meV_per_atom": 0, "magnetic_order_without_4f_moments": "none"}, "notes_on_the_results": {"notes": ["Two bands meet at the conduction bottom.", "HSE06 puts the conduction bottom at Γ, so the electrons' masses may differ from these."]}, "run_times": {"this_property": ["Our DFT code, r²SCAN single point with band energies, 5 runs (20 atoms, 36 k-points): from 9 s (bands at 45 k-points) to 30 s (bands at 320 k-points) on 16 vCPUs (AMD EPYC), summing to 1.7 min.", "Our DFT code, r²SCAN single point with band energies, 2 runs (20 atoms, 36 k-points): 14 s (bands at 1 k-point) and 18 s (bands at 20 k-points) on 4 vCPUs (AMD EPYC).", "BoltzTraP2, band interpolation and Boltzmann transport (20 atoms, 11 bands, 554 irreducible k-points): 21 s on 4 vCPUs (AMD EPYC).", "Together these used 31 vCPU-minutes."]}}